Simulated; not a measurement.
{"formula": "Rb2SrPb2S4", "space_group": "C2/m", "property": "spin–orbit splittings at the band edges", "method": {"name": "r²SCAN with spin–orbit coupling", "program": "dft", "known_error": "In our tests on 11 semiconductors with no atom heavier than tellurium, r²SCAN's split-off energies were typically 5% under the measured ones (in Carrier and Wei, arXiv:cond-mat/0403409), while its gaps are usually too narrow, and its spin splittings have had only one test against measurement (Sakano et al., arXiv:1205.3005)."}, "notes": ["The bands, and so the gap, were made self-consistent with spin–orbit coupling, with no atom moved.", "The crystal has an inversion, which with time reversal keeps every level twofold, so no band's spins are split.", "Coordinates of k are in the reciprocal axes of the conventional cell.", "The remaining notes are on the crystal's structure and ground state.", "With spin–orbit coupling a gap in r²SCAN+rVV10 is usually too narrow, so it needn't be nearer the real one than the gap without."], "caution": "The crystal's structure or ground state is in some doubt; see the notes after the results.", "structure": {"cell": {"a": 17.999, "b": 4.159, "c": 8.406, "beta": 117.18}, "sites": [["Rb", "4i", 0.1138, 0, 0.6831], ["Sr", "2a", 0, 0, 0], ["Pb", "4i", 0.3134, 0, 0.6717], ["S", "4i", 0.1834, 0, 0.1185], ["S", "4i", 0.4665, 0, 0.7158]], "relaxed_in": "r²SCAN+rVV10", "starting_structure": "a calculated one from the Alexandria database"}, "values": {"r²SCAN_gap_without_the_coupling_eV": 1.64, "r²SCAN_gap_with_the_coupling_eV": 1.49, "valence_top_at": "near k = (0, 0.07, 0)", "conduction_bottom_at": "Γ", "valence_spin_splitting_meV": 0, "valence_spin_splitting_coefficient_α_eV_Å": 0, "conduction_spin_splitting_meV": 0, "conduction_spin_splitting_coefficient_α_eV_Å": 0}, "ground_state": {"method": "r²SCAN+rVV10", "program": "dft", "energy_above_hull_meV_per_atom": 40, "magnetic_order": "none"}, "notes_on_the_results": {"notes": ["Without the coupling, neither edge is a threefold level that lies clear of the other bands, so no split-off energy is given.", "The remaining notes are on the crystal's structure and ground state.", "The crystal's relaxation moved far from the starting structure.", "The crystal's strongest bonds, judged by their lengths, formed layers before its relaxation, and now form a three-dimensional network.", "Spin–orbit coupling narrows the gap in r²SCAN+rVV10 little, if at all. In our tests on such compounds of Pb, Bi or Po, that gap was typically 20 to 30% narrower than HSE06's, which may itself be too wide."]}, "run_times": {"this_property": ["r²SCAN single point, 2 runs (9 atoms): 6 s (36 k-points) and 12 s (135 k-points) on 4 vCPUs (Intel Xeon).", "r²SCAN single point with band energies (9 atoms, 36 k-points, bands at 85 k-points): 6 s on 16 vCPUs (AMD EPYC).", "r²SCAN single point with band energies, 2 runs (9 atoms, 36 k-points): 7 s (bands at 6 k-points) and 9 s (bands at 15 k-points) on 4 vCPUs (Intel Xeon).", "r²SCAN+SOC single point with band energies (9 atoms, 36 k-points, with a search for the band edges over many further k-points): 8 s on 16 vCPUs (AMD EPYC).", "Together these used 6.0 vCPU-minutes."]}}